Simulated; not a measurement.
{"formula": "Sr6Sb2ON", "space_group": "Fm-3m", "property": "electric field gradients and quadrupole couplings", "method": {"name": "r²SCAN+rVV10", "program": "dft", "known_error": "In our tests on 74 crystals, 83 quadrupole couplings of various elements lay typically 10% from the measured ones, and within 25% four times in five, though small ones can be far off."}, "notes": ["The gradients are for atoms at rest. Vzz is the tensor's principal value of largest size. A coupling is the size of eQVzz/h, for the isotope's tabulated quadrupole moment Q (Stone, IAEA, INDC(NDS)-0833, 2021).", "Spin–orbit coupling is left out, which can move the gradients at and beside Sb. In our tests it moved some heavy elements' by next to nothing, and Bi's in Bi₂Se₃ by over half."], "values": {"sites": {"Sr": {"Vzz_1e21_V_per_m2": -14.3, "asymmetry": 0.0, "Vzz_axis": "along ⟨100⟩ (along its bonds to N and O)", "isotope": "87Sr", "quadrupole_coupling_size_MHz": 105, "highest_NQR_line_MHz": 17.6}, "Sb": {"Vzz_1e21_V_per_m2": 0.0}, "O": {"Vzz_1e21_V_per_m2": 0.0}, "N": {"Vzz_1e21_V_per_m2": 0.0}}}, "structure": {"cell": {"a": 10.231}, "sites": [["Sr", "24e", 0.2517, 0, 0], ["Sb", "8c", 0.25, 0.25, 0.25], ["O", "4a", 0, 0, 0], ["N", "4b", 0.5, 0.5, 0.5]], "relaxed_in": "r²SCAN+rVV10", "starting_structure": "a calculated one from the Alexandria database"}, "ground_state": {"method": "r²SCAN+rVV10", "program": "dft", "energy_above_hull_meV_per_atom": 35, "magnetic_order": "none"}, "notes_on_the_results": {"notes": ["Among the atoms of Sr, Vzz lies along 3 different directions."]}, "run_times": {"this_property": ["r²SCAN+rVV10 single point with electric field gradients (10 atoms, 12×12×12 k-mesh): 11 s on 16 vCPUs (AMD EPYC).", "r²SCAN+rVV10 single point with electric field gradients (10 atoms, 9×9×9 k-mesh): 17 s on 4 vCPUs (AMD EPYC).", "Together these used 4.1 vCPU-minutes."]}}